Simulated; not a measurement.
{"material": "Cd₀.₂₅Mg₀.₇₅S/Si₀.₁₂₅Ge₀.₈₇₅ on Ge(110)", "family": "junctions between semiconductors of different families", "design": {"substrate": "Ge", "face": "110", "first": "Cd0.25Mg0.75S", "second": "Si0.125Ge0.875"}, "junction": "Cd₀.₂₅Mg₀.₇₅S/Si₀.₁₂₅Ge₀.₈₇₅ on Ge(110)", "substrate": "Ge", "face": "110", "method": "VASP. Each layer is strained to the substrate's lattice and relaxed in r²SCAN+rVV10. Its band edges are HSE06's, plus the shift that spin–orbit coupling gives the valence edge in r²SCAN. A superlattice of the two, relaxed in r²SCAN, lines them up. An alloy's conduction edge is the centre of its lowest unfolded valley. Its valence edge comes from the centre of its cell's three top levels, split again by the standard three-band formula, with its parents' calculated splitting under this strain and the cell's own strength of spin–orbit coupling.", "check_against_measurements": {"summary": "Against 14 measured junctions between families, the barrier for holes missed by 0.38 eV on average and by up to 0.75. Ten have germanium or its tin alloy as one side, six of them from one laboratory, and all ten steps came out too large in size. Only two join a III–V to a II–VI, and both came out about 0.2 eV too small. The other two, with silicon and copper chloride, came out 0.6 eV too small, and silicon-rich layers were left out of these rules after that was seen. Ten were measured on (001), where the offset depends on the interface's make-up, and all were calculated on (110). Barriers for electrons missed by 0.34 on average, their changes were no better than predicting none, and the gaps weren't scored.", "properties": {"barrier for holes": {"bar": "missed, with values 0.38 eV off on average against a bar of 0.34, though its error in a change is 0.17 where predicting no change has 0.49", "least_change_taken_as_resolved": "0.65 eV"}}, "failed": {"barrier for electrons": "an error in a change of 0.34 eV, against a bar of 0.17 and 0.33 for predicting no change"}}, "limits": "The atoms are at rest and the interfaces abrupt. Each layer is taken as coherent and uniform, whether or not it could be grown so. This method's gaps are mostly too small, by up to about 0.3 eV in cubic III–V compounds, 0.5 in cubic II–VI ones and 0.9 in ZnO, so it can close a narrow gap that is really open. Real interfaces between families mix and dope each other, which is left out. Against the centre of the top levels in cells of 256 atoms, in r²SCAN without spin–orbit coupling, an alloy's valence edge was mostly within 0.04 eV, but up to 0.12 too low in alloys of very unlike anions, whose highest, partly localised level lay up to 0.18 above it. The small cell also mixes the valleys, so the conduction edge can lie 0.3 eV above the cell's lowest level, and is then uncertain by about 0.1.", "definition": "A barrier is the step in energy that a carrier meets in passing from the first layer into the second, as the mean of the superlattice's two interfaces. For electrons it is the second layer's conduction edge less the first's, and for holes the first layer's valence edge less the second's.", "barriers_eV": {"HSE06": {"electrons": -0.118, "holes": -2.762}, "HSE06 with spin–orbit coupling": {"electrons": -0.118, "holes": -2.823}}, "alignment_as_calculated": "of type I, with both carriers in the second layer, though its smaller barrier is near enough to zero for the method's error to change the type", "first_layer": {"material": "Cd0.25Mg0.75S", "cell": "one special quasirandom structure of 32 atoms", "unstrained_a_by_Vegards_law_A": 5.701, "mean_strain_in_plane_percent": -0.89, "strain_along_growth_axis_percent": 0.94, "mean_tensile_stress_in_plane_GPa": -0.8, "mean_bond_lengths_A": {"Cd–S": 2.529, "Mg–S": 2.441}, "band_gap_eV": {"HSE06": 3.717, "HSE06 with spin–orbit coupling": 3.708}, "HSE06_valleys_above_conduction_edge_eV": {"Γ": [0.0], "X": [0.92, 0.91, 0.87], "Δ": [1.09, 1.09, 1.05], "L": [1.81, 1.82, 1.67, 1.7]}, "splitting_of_top_two_valence_bands_from_its_parents_under_this_strain_eV": 0.042, "small_cells_own_highest_level_above_the_valence_edge_eV": 0.066, "structure_before_relaxing": {"cell_A": [[7.99, 0.0, 0.0], [0.0, 11.3, 0.0], [0.0, 0.0, 8.106]], "symbols": ["Cd", "S", "Cd", "S", "Mg", "S", "Mg", "S", "Mg", "S", "Cd", "S", "Mg", "S", "Mg", "S", "Mg", "S", "Cd", "S", "Mg", "S", "Mg", "S", "Mg", "S", "Mg", "S", "Mg", "S", "Mg", "S"], "positions_A": [[0.0, 0.0, 1.013], [0.0, 1.412, 3.04], [1.998, 2.825, 3.04], [1.998, 4.238, 1.013], [0.0, 0.0, 5.066], [0.0, 1.412, 7.093], [1.998, 2.825, 7.093], [1.998, 4.238, 5.066], [0.0, 5.65, 1.013], [0.0, 7.062, 3.04], [1.998, 8.475, 3.04], [1.998, 9.888, 1.013], [0.0, 5.65, 5.066], [0.0, 7.062, 7.093], [1.998, 8.475, 7.093], [1.998, 9.888, 5.066], [3.995, 0.0, 1.013], [3.995, 1.412, 3.04], [5.993, 2.825, 3.04], [5.993, 4.238, 1.013], [3.995, 0.0, 5.066], [3.995, 1.412, 7.093], [5.993, 2.825, 7.093], [5.993, 4.238, 5.066], [3.995, 5.65, 1.013], [3.995, 7.062, 3.04], [5.993, 8.475, 3.04], [5.993, 9.888, 1.013], [3.995, 5.65, 5.066], [3.995, 7.062, 7.093], [5.993, 8.475, 7.093], [5.993, 9.888, 5.066]]}, "structure_after_relaxing": {"cell_A": [[7.99, 0.0, 0.0], [0.0, 11.3, 0.0], [0.0, 0.0, 8.138]], "symbols": ["Cd", "S", "Cd", "S", "Mg", "S", "Mg", "S", "Mg", "S", "Cd", "S", "Mg", "S", "Mg", "S", "Mg", "S", "Cd", "S", "Mg", "S", "Mg", "S", "Mg", "S", "Mg", "S", "Mg", "S", "Mg", "S"], "positions_A": [[-0.021, -0.005, 0.974], [-0.002, 1.339, 3.109], [2.015, 2.853, 3.062], [1.998, 4.278, 0.967], [-0.013, -0.022, 5.118], [-0.005, 1.468, 7.052], [2.0, 2.851, 7.12], [2.001, 4.292, 5.145], [-0.001, 5.677, 1.013], [-0.057, 7.018, 3.051], [2.011, 8.487, 3.071], [2.057, 9.864, 0.95], [-0.002, 5.677, 5.09], [0.002, 7.054, 7.122], [2.0, 8.446, 7.12], [2.0, 9.909, 5.169], [3.999, 0.021, 0.964], [3.998, 1.285, 3.048], [5.976, 2.862, 3.062], [5.993, 4.274, 0.961], [4.01, -0.014, 5.116], [4.0, 1.431, 7.105], [5.99, 2.853, 7.12], [5.99, 4.287, 5.151], [3.997, 5.676, 1.012], [4.064, 7.003, 3.056], [5.992, 8.499, 3.054], [5.919, 9.815, 0.999], [3.997, 5.677, 5.092], [3.994, 7.047, 7.118], [5.991, 8.446, 7.119], [5.993, 9.851, 5.104]]}}, "second_layer": {"material": "Si0.125Ge0.875", "cell": "one special quasirandom structure of 32 atoms", "unstrained_a_by_Vegards_law_A": 5.623, "mean_strain_in_plane_percent": 0.48, "strain_along_growth_axis_percent": -0.28, "mean_tensile_stress_in_plane_GPa": 0.9, "mean_bond_lengths_A": {"Ge–Ge": 2.45, "Si–Ge": 2.412, "Si–Si": 2.372}, "band_gap_eV": {"HSE06": 0.837, "HSE06 with spin–orbit coupling": 0.767}, "HSE06_valleys_above_conduction_edge_eV": {"L": [0.02, 0.0, 0.09, 0.09], "Δ": [0.16, 0.16, 0.18], "X": [0.32, 0.29, 0.28], "Γ": [0.31]}, "splitting_of_top_two_valence_bands_from_its_parents_under_this_strain_eV": 0.04, "small_cells_own_highest_level_above_the_valence_edge_eV": 0.006, "structure_before_relaxing": {"cell_A": [[7.99, 0.0, 0.0], [0.0, 11.3, 0.0], [0.0, 0.0, 7.929]], "symbols": ["Si", "Si", "Ge", "Ge", "Ge", "Ge", "Ge", "Si", "Ge", "Ge", "Ge", "Ge", "Ge", "Ge", "Ge", "Si", "Ge", "Ge", "Ge", "Ge", "Ge", "Ge", "Ge", "Ge", "Ge", "Ge", "Ge", "Ge", "Ge", "Ge", "Ge", "Ge"], "positions_A": [[0.0, 0.0, 0.991], [0.0, 1.412, 2.973], [1.998, 2.825, 2.973], [1.998, 4.238, 0.991], [0.0, 0.0, 4.956], [0.0, 1.412, 6.938], [1.998, 2.825, 6.938], [1.998, 4.238, 4.956], [0.0, 5.65, 0.991], [0.0, 7.062, 2.973], [1.998, 8.475, 2.973], [1.998, 9.888, 0.991], [0.0, 5.65, 4.956], [0.0, 7.062, 6.938], [1.998, 8.475, 6.938], [1.998, 9.888, 4.956], [3.995, 0.0, 0.991], [3.995, 1.412, 2.973], [5.993, 2.825, 2.973], [5.993, 4.238, 0.991], [3.995, 0.0, 4.956], [3.995, 1.412, 6.938], [5.993, 2.825, 6.938], [5.993, 4.238, 4.956], [3.995, 5.65, 0.991], [3.995, 7.062, 2.973], [5.993, 8.475, 2.973], [5.993, 9.888, 0.991], [3.995, 5.65, 4.956], [3.995, 7.062, 6.938], [5.993, 8.475, 6.938], [5.993, 9.888, 4.956]]}, "structure_after_relaxing": {"cell_A": [[7.99, 0.0, 0.0], [0.0, 11.3, 0.0], [0.0, 0.0, 7.93]], "symbols": ["Si", "Si", "Ge", "Ge", "Ge", "Ge", "Ge", "Si", "Ge", "Ge", "Ge", "Ge", "Ge", "Ge", "Ge", "Si", "Ge", "Ge", "Ge", "Ge", "Ge", "Ge", "Ge", "Ge", "Ge", "Ge", "Ge", "Ge", "Ge", "Ge", "Ge", "Ge"], "positions_A": [[0.005, 0.026, 1.017], [0.008, 1.393, 2.956], [1.965, 2.816, 2.996], [1.993, 4.234, 0.995], [0.028, -0.003, 4.929], [0.009, 1.393, 6.957], [1.991, 2.84, 6.915], [1.989, 4.227, 4.951], [0.005, 5.654, 0.991], [0.009, 7.066, 2.982], [1.994, 8.502, 2.997], [1.966, 9.92, 0.996], [0.028, 5.624, 4.956], [0.009, 7.066, 6.93], [1.989, 8.508, 6.917], [1.993, 9.896, 4.952], [3.99, 0.004, 0.992], [3.986, 1.416, 2.982], [6.024, 2.786, 2.974], [5.997, 4.233, 0.995], [3.967, -0.025, 4.956], [3.985, 1.416, 6.931], [5.997, 2.809, 6.938], [6.002, 4.227, 4.952], [3.99, 5.648, 0.995], [3.986, 7.071, 2.978], [5.997, 8.472, 2.975], [6.024, 9.919, 0.996], [3.968, 5.618, 4.952], [3.986, 7.072, 6.934], [6.002, 8.478, 6.939], [5.997, 9.896, 4.953]]}}, "superlattice_before_relaxing": {"cell_A": [[7.99, 0.0, 0.0], [0.0, 11.3, 0.0], [0.0, 0.0, 32.137]], "symbols": ["Cd", "S", "Cd", "S", "Mg", "S", "Mg", "S", "Mg", "S", "Cd", "S", "Mg", "S", "Mg", "S", "Mg", "S", "Cd", "S", "Mg", "S", "Mg", "S", "Mg", "S", "Mg", "S", "Mg", "S", "Mg", "S", "Cd", "S", "Cd", "S", "Mg", "S", "Mg", "S", "Mg", "S", "Cd", "S", "Mg", "S", "Mg", "S", "Mg", "S", "Cd", "S", "Mg", "S", "Mg", "S", "Mg", "S", "Mg", "S", "Mg", "S", "Mg", "S", "Si", "Si", "Ge", "Ge", "Ge", "Ge", "Ge", "Si", "Ge", "Ge", "Ge", "Ge", "Ge", "Ge", "Ge", "Si", "Ge", "Ge", "Ge", "Ge", "Ge", "Ge", "Ge", "Ge", "Ge", "Ge", "Ge", "Ge", "Ge", "Ge", "Ge", "Ge", "Si", "Si", "Ge", "Ge", "Ge", "Ge", "Ge", "Si", "Ge", "Ge", "Ge", "Ge", "Ge", "Ge", "Ge", "Si", "Ge", "Ge", "Ge", "Ge", "Ge", "Ge", "Ge", "Ge", "Ge", "Ge", "Ge", "Ge", "Ge", "Ge", "Ge", "Ge"], "positions_A": [[7.969, 11.295, 0.974], [7.988, 1.339, 3.109], [2.015, 2.853, 3.062], [1.998, 4.278, 0.967], [7.977, 11.278, 5.118], [7.986, 1.468, 7.052], [2.0, 2.851, 7.12], [2.001, 4.292, 5.145], [7.989, 5.677, 1.013], [7.934, 7.018, 3.051], [2.011, 8.487, 3.071], [2.057, 9.864, 0.95], [7.989, 5.677, 5.09], [0.002, 7.054, 7.122], [2.0, 8.446, 7.12], [2.0, 9.909, 5.169], [3.999, 0.021, 0.964], [3.998, 1.285, 3.048], [5.976, 2.862, 3.062], [5.993, 4.274, 0.961], [4.01, 11.286, 5.116], [4.0, 1.431, 7.105], [5.99, 2.853, 7.12], [5.99, 4.287, 5.151], [3.997, 5.676, 1.012], [4.064, 7.003, 3.056], [5.992, 8.499, 3.054], [5.919, 9.815, 0.999], [3.997, 5.677, 5.092], [3.994, 7.047, 7.118], [5.991, 8.446, 7.119], [5.993, 9.851, 5.104], [7.969, 11.295, 9.113], [7.988, 1.339, 11.247], [2.015, 2.853, 11.2], [1.998, 4.278, 9.105], [7.977, 11.278, 13.256], [7.986, 1.468, 15.191], [2.0, 2.851, 15.258], [2.001, 4.292, 13.283], [7.989, 5.677, 9.151], [7.934, 7.018, 11.19], [2.011, 8.487, 11.21], [2.057, 9.864, 9.089], [7.989, 5.677, 13.228], [0.002, 7.054, 15.261], [2.0, 8.446, 15.259], [2.0, 9.909, 13.307], [3.999, 0.021, 9.102], [3.998, 1.285, 11.187], [5.976, 2.862, 11.201], [5.993, 4.274, 9.1], [4.01, 11.286, 13.255], [4.0, 1.431, 15.244], [5.99, 2.853, 15.258], [5.99, 4.287, 13.289], [3.997, 5.676, 9.151], [4.064, 7.003, 11.194], [5.992, 8.499, 11.193], [5.919, 9.815, 9.138], [3.997, 5.677, 13.23], [3.994, 7.047, 15.257], [5.991, 8.446, 15.257], [5.993, 9.851, 13.242], [0.005, 0.026, 17.294], [0.008, 1.393, 19.233], [1.965, 2.816, 19.273], [1.993, 4.234, 17.272], [0.028, 11.297, 21.206], [0.009, 1.393, 23.234], [1.991, 2.84, 23.192], [1.989, 4.227, 21.228], [0.005, 5.654, 17.268], [0.009, 7.066, 19.259], [1.994, 8.502, 19.274], [1.966, 9.92, 17.273], [0.028, 5.624, 21.233], [0.009, 7.066, 23.207], [1.989, 8.508, 23.193], [1.993, 9.896, 21.229], [3.99, 0.004, 17.269], [3.986, 1.416, 19.258], [6.024, 2.786, 19.251], [5.997, 4.233, 17.272], [3.967, 11.275, 21.233], [3.985, 1.416, 23.208], [5.997, 2.809, 23.215], [6.002, 4.227, 21.229], [3.99, 5.648, 17.272], [3.986, 7.071, 19.255], [5.997, 8.472, 19.252], [6.024, 9.919, 17.273], [3.968, 5.618, 21.229], [3.986, 7.072, 23.211], [6.002, 8.478, 23.216], [5.997, 9.896, 21.23], [0.005, 0.026, 25.224], [0.008, 1.393, 27.163], [1.965, 2.816, 27.203], [1.993, 4.234, 25.202], [0.028, 11.297, 29.136], [0.009, 1.393, 31.164], [1.991, 2.84, 31.122], [1.989, 4.227, 29.158], [0.005, 5.654, 25.198], [0.009, 7.066, 27.189], [1.994, 8.502, 27.204], [1.966, 9.92, 25.203], [0.028, 5.624, 29.163], [0.009, 7.066, 31.137], [1.989, 8.508, 31.123], [1.993, 9.896, 29.159], [3.99, 0.004, 25.199], [3.986, 1.416, 27.188], [6.024, 2.786, 27.181], [5.997, 4.233, 25.202], [3.967, 11.275, 29.163], [3.985, 1.416, 31.138], [5.997, 2.809, 31.144], [6.002, 4.227, 29.159], [3.99, 5.648, 25.202], [3.986, 7.071, 27.185], [5.997, 8.472, 27.182], [6.024, 9.919, 25.203], [3.968, 5.618, 29.159], [3.986, 7.072, 31.141], [6.002, 8.478, 31.146], [5.997, 9.896, 29.16]]}, "superlattice_after_relaxing": {"cell_A": [[7.99, 0.0, 0.0], [0.0, 11.3, 0.0], [0.0, 0.0, 32.137]], "symbols": ["Cd", "S", "Cd", "S", "Mg", "S", "Mg", "S", "Mg", "S", "Cd", "S", "Mg", "S", "Mg", "S", "Mg", "S", "Cd", "S", "Mg", "S", "Mg", "S", "Mg", "S", "Mg", "S", "Mg", "S", "Mg", "S", "Cd", "S", "Cd", "S", "Mg", "S", "Mg", "S", "Mg", "S", "Cd", "S", "Mg", "S", "Mg", "S", "Mg", "S", "Cd", "S", "Mg", "S", "Mg", "S", "Mg", "S", "Mg", "S", "Mg", "S", "Mg", "S", "Si", "Si", "Ge", "Ge", "Ge", "Ge", "Ge", "Si", "Ge", "Ge", "Ge", "Ge", "Ge", "Ge", "Ge", "Si", "Ge", "Ge", "Ge", "Ge", "Ge", "Ge", "Ge", "Ge", "Ge", "Ge", "Ge", "Ge", "Ge", "Ge", "Ge", "Ge", "Si", "Si", "Ge", "Ge", "Ge", "Ge", "Ge", "Si", "Ge", "Ge", "Ge", "Ge", "Ge", "Ge", "Ge", "Si", "Ge", "Ge", "Ge", "Ge", "Ge", "Ge", "Ge", "Ge", "Ge", "Ge", "Ge", "Ge", "Ge", "Ge", "Ge", "Ge"], "positions_A": [[7.962, 11.276, 0.9], [7.988, 1.092, 3.199], [2.005, 2.59, 3.056], [1.997, 4.105, 0.977], [7.981, 11.018, 5.179], [7.989, 1.208, 7.11], [2.011, 2.58, 7.11], [2.006, 4.038, 5.153], [7.987, 5.522, 1.076], [7.93, 6.761, 3.162], [1.998, 8.23, 3.036], [2.025, 9.712, 0.953], [7.987, 5.408, 5.177], [-0.001, 6.823, 7.161], [2.002, 8.2, 7.108], [2.0, 9.651, 5.157], [4.015, -0.179, 1.071], [3.999, 1.051, 3.159], [5.987, 2.601, 3.059], [5.992, 4.092, 0.966], [4.007, 11.024, 5.186], [4.001, 1.161, 7.161], [5.983, 2.578, 7.112], [5.987, 4.029, 5.162], [3.997, 5.529, 1.066], [4.063, 6.766, 3.152], [6.0, 8.232, 3.074], [5.963, 9.636, 1.033], [4.001, 5.419, 5.169], [3.997, 6.813, 7.16], [5.989, 8.209, 7.112], [5.993, 9.607, 5.109], [7.973, 11.051, 9.189], [7.993, 1.099, 11.333], [2.017, 2.613, 11.158], [2.0, 4.034, 9.073], [7.978, 10.999, 13.321], [7.99, 1.21, 15.333], [2.016, 2.656, 15.223], [2.002, 4.054, 13.238], [7.988, 5.417, 9.154], [7.932, 6.739, 11.206], [2.009, 8.205, 11.17], [2.057, 9.614, 9.078], [7.986, 5.415, 13.256], [-0.003, 6.889, 15.243], [1.99, 8.322, 15.267], [2.002, 9.661, 13.24], [4.01, -0.256, 9.149], [3.997, 1.044, 11.202], [5.978, 2.613, 11.158], [5.995, 4.023, 9.07], [4.011, 11.016, 13.242], [4.001, 1.212, 15.216], [5.979, 2.66, 15.237], [5.994, 4.035, 13.246], [4.003, 5.419, 9.16], [4.063, 6.72, 11.226], [5.99, 8.203, 11.163], [5.93, 9.556, 9.142], [4.005, 5.421, 13.288], [4.0, 6.906, 15.273], [6.002, 8.34, 15.232], [5.994, 9.612, 13.151], [0.004, 0.169, 17.359], [0.009, 1.672, 19.199], [1.96, 3.095, 19.283], [1.997, 4.343, 17.182], [0.026, 11.554, 21.163], [0.007, 1.657, 23.19], [1.991, 3.103, 23.194], [1.99, 4.489, 21.234], [0.008, 5.749, 17.355], [0.012, 7.348, 19.223], [1.992, 8.788, 19.284], [1.936, 10.054, 17.198], [0.027, 5.881, 21.196], [0.009, 7.329, 23.175], [1.987, 8.774, 23.199], [1.992, 10.159, 21.239], [3.991, 0.092, 17.354], [3.985, 1.701, 19.213], [6.028, 3.064, 19.255], [5.997, 4.357, 17.184], [3.968, 11.533, 21.189], [3.985, 1.678, 23.173], [5.996, 3.073, 23.217], [5.998, 4.488, 21.233], [3.99, 5.745, 17.375], [3.984, 7.361, 19.22], [6.0, 8.752, 19.244], [6.054, 10.061, 17.183], [3.966, 5.88, 21.19], [3.983, 7.336, 23.176], [6.0, 8.74, 23.222], [5.997, 10.152, 21.234], [0.003, 0.293, 25.177], [0.005, 1.654, 27.107], [1.963, 3.069, 27.207], [1.991, 4.497, 25.207], [0.026, 11.567, 29.066], [0.005, 1.618, 31.096], [2.025, 2.982, 31.004], [1.993, 4.52, 29.143], [0.004, 5.919, 25.172], [0.006, 7.328, 27.168], [1.99, 8.767, 27.211], [1.961, 10.187, 25.207], [0.03, 5.911, 29.155], [0.02, 7.192, 31.233], [1.998, 8.603, 30.995], [1.996, 10.181, 29.164], [3.989, 0.265, 25.17], [3.987, 1.674, 27.162], [6.023, 3.045, 27.184], [5.995, 4.498, 25.204], [3.963, 11.566, 29.155], [3.979, 1.532, 31.248], [5.956, 2.949, 31.011], [5.993, 4.53, 29.144], [3.988, 5.913, 25.168], [3.984, 7.344, 27.143], [5.996, 8.739, 27.202], [6.025, 10.184, 25.212], [3.961, 5.907, 29.112], [3.972, 7.176, 31.198], [5.988, 8.553, 31.04], [5.989, 10.178, 29.193]]}, "run_times": ["r²SCAN+rVV10 relaxation of a strained layer in VASP, 2 runs (32 atoms): 2,198 to 3,881 s each on 16 vCPUs (Intel Xeon).", "r²SCAN and HSE06 levels of a strained layer in VASP, 2 runs (32 atoms): 1,034 to 4,660 s each on 16 vCPUs (AMD EPYC, Intel Xeon).", "r²SCAN levels of a strained layer, without and with spin–orbit coupling, in VASP, 2 runs (32 atoms): 419 to 1,088 s each on 16 vCPUs (AMD EPYC).", "r²SCAN relaxation of the superlattice in VASP (128 atoms): 3,144 s on 60 vCPUs (AMD EPYC)."]}